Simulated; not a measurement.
{"formula": "Sr3CaS4", "space_group": "P4/mmm", "property": "band gap under pressure", "method": {"name": "r²SCAN+rVV10, from cells of slightly less and more volume with the shape and atoms relaxed, at 0 K", "program": "dft", "known_error": "In our tests of r²SCAN on nine mostly stiff crystals without moments, the gap's dE/d ln V was on average 1.0 eV from the measured one and its dE/dP 7 meV per GPa, though a soft crystal's error per GPa can be many times that."}, "notes": ["The remaining notes are on the crystal's structure and ground state.", "The gap in r²SCAN+rVV10 is typically 20 to 30% too narrow, by our tests."], "structure": {"cell": {"a": 4.203, "c": 11.861}, "sites": [["Sr", "1a", 0, 0, 0], ["Sr", "2h", 0.5, 0.5, 0.2536], ["Ca", "1b", 0, 0, 0.5], ["S", "1c", 0.5, 0.5, 0], ["S", "1d", 0.5, 0.5, 0.5], ["S", "2g", 0, 0, 0.2566]], "relaxed_in": "r²SCAN+rVV10", "starting_structure": "a calculated one from the Open Quantum Materials Database"}, "values": {"gap_slope_with_pressure_meV_per_GPa": -38.5, "gap_slope_with_log_volume_eV": 2.16, "least_direct_gap_slope_with_log_volume_eV": 2.16, "hydrostatic_bulk_modulus_GPa": 56.1}, "ground_state": {"method": "r²SCAN+rVV10", "program": "dft", "energy_above_hull_meV_per_atom": 19, "band_gap_eV": 2.81, "magnetic_order": "none"}, "notes_on_the_results": {"notes": ["With 2% less and more volume (steps of 0.02 in ln V), and the shape and atoms relaxed, the pressure changes by +1.17 and −1.07 GPa, which is a bulk modulus of 56.1 GPa. Each 1% of volume changes a by 0.33% and c by 0.33%.", "The r²SCAN+rVV10 gap changes by −44 meV when squeezed and by +42 meV when stretched, so dE/d ln V is 2.16 eV and dE/dP is −38.5 meV per GPa.", "The gap stays direct, so the least direct gap has nearly the same slope."]}, "run_times": {"this_property": ["r²SCAN+rVV10 relaxation in a fixed cell, 5 runs (8 atoms, 196 k-points): from 5 s (1 step) to 8 s (2 steps) on 16 vCPUs (AMD EPYC), summing to 33 s.", "r²SCAN+rVV10 single point with band energies, 3 runs (8 atoms, 50 k-points, bands at 30 k-points): 9 s each on 4 vCPUs (AMD EPYC), summing to 27 s.", "Together these used 11 vCPU-minutes."]}}